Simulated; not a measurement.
{"material": "amorphous Al₀.₉Ta₀.₁O₁.₆ on monolayer MoS₂", "family": "amorphous insulators on monolayer channels", "design": {"channel": "MoS2", "host": "Al", "guest": "Ta", "share": 0.1, "nitrogen": 0}, "what": "one periodic stack of amorphous Al₀.₉Ta₀.₁O₁.₆ and monolayer MoS₂, with two interfaces", "formula": "Al45Mo12Ta5H8O84S24", "method": "A stack is periodic, with one perfect trigonal prismatic sheet of 12 formula units between the two faces of a film of the insulator. The film was melted and quenched alone by the learned potential PET-MAD, with every mass set to 25 u, and four hydrogens on each face, which extra anions balance (two H₂O in an oxide). Restraints kept it within 21 Å, the anions apart, and each hydrogen on an anion near its face. That potential, with D3's dispersion, laid the sheet on the film and set the stack's height. Then r²SCAN+rVV10 relaxed its atoms for up to about eight steps at Γ, and r²SCAN at one other k-point lined up the sheet and the film's middle by the potentials at their atoms. The insulator's edges are medians over 6 cells of the glass alone, which PET-MAD quenched and r²SCAN relaxed. They are from PBE0 with 1/ε∞ of exact exchange, in one snapshot of PET-MAD's zero-point and 300 K vibrations. The sheet is cut from the 2H crystal, as r²SCAN+rVV10 relaxes that. Its edges are the free sheet's in HSE06, each moved as spin–orbit coupling moves r²SCAN's. The code is our DFT code, but for the crystal, the spin–orbit shifts and the glass's ε∞, which are VASP's.", "check_against_measurements": {"summary": "This method failed its check, against 20 barriers for holes by photoemission on MoS₂ and WS₂ of one or more layers. A change of insulator was 1.31 eV off (root mean square), where 0.5 was allowed and predicting no change gives 1.28. The values were 1.0 eV off, and the worst, one each of TiO₂ and ZnO, 2.5 eV. Three changes of channel on silica were 0.95 eV off, against 0.57. Six conduction edges by internal photoemission were from 0.4 eV too low to 1.4 eV too high. These figures are from before hydrogen was tethered to the anions in the melt. The channel's gap, which the barrier for electrons subtracts, is unchecked, as are the density, the permittivity and the bonds.", "properties": {}}, "caveats": ["The barriers rest on the dipoles of the film's faces, which the potential and the assumed amount of hydrogen set, and the standard errors leave that out. The potential feels no long-range field, and nothing keeps a film unpolarised. So a stack's barriers are for the film's middle, between faces whose own can differ by 2 eV. An insulator that is grown on a sheet may meet it quite differently, and its screening of the sheet's gap isn't included.", "A stack has a gap if r²SCAN gives it over 0.3 eV at its one k-point. The others are averaged in, and the mean is unsound if they are the majority.", "By our own rule, a cell is partly crystallised if its cations' strongest Bragg peak is over half a perfect crystal's. Glassy ones have 0.15 to 0.4 of it, and some lie between.", "The hybrid's gaps of these glasses can miss those of real films by about 2 eV either way. Silica's is 9.9 eV against a measured 8.9 (Afanas'ev and Stesmans, 2000).", "The quick quench leaves defects in some films, such as molecules of water, or silicon with under four anions."], "against_photoemission": "This very pair wasn't compared. In the check's Al₂O₃ on monolayer MoS₂, the insulator's conduction edge over the channel's valence edge is 0.31 eV above one group's measured value, and the barrier for holes is 0.61 eV below one group's measured value. In the check's Al₂O₃ on multilayer MoS₂, the barrier for holes is within 0.1 eV of the median of 2 series of measurements (whose values span 0.0 eV). This design may miss by another amount.", "this_stack": {"electron_barrier_ev": 1.885, "hole_barrier_ev": 3.184, "r2scan_gap_at_one_k_point_ev": 2.106}, "mean_of_all_stacks": {"electron_barrier_ev": 2.095, "hole_barrier_ev": 2.972, "percent_with_a_gap": 100.0}, "partly_crystallised": false, "strongest_bragg_peak_of_the_cations": 0.255, "closest_pair_across_without_hydrogen": {"atoms": "S–O", "angstrom": 3.0}, "hydrogens_on_no_anion": 0, "oxygens_with_two_or_more_hydrogens": 1, "quench_ps": 14.1, "structure_from_learned_potential": {"lattice_angstrom": [[11.0, 0.0, 0.0], [-5.5, 9.526, 0.0], [0.0, 0.0, 26.498]], "sites_fractional": [["Mo", 0.1696, 0.6732, 0.0436], ["S", 0.8365, 0.3399, 0.9848], ["S", 0.8365, 0.3396, 0.1022], ["Mo", 0.3364, 0.0063, 0.0431], ["S", 0.0031, 0.6724, 0.9848], ["S", 0.0037, 0.6743, 0.1022], ["Mo", 0.1689, 0.1735, 0.0432], ["S", 0.8351, 0.8393, 0.9847], ["S", 0.8369, 0.8408, 0.1021], ["Mo", 0.3361, 0.5069, 0.0439], ["S", 0.0026, 0.1738, 0.9846], ["S", 0.0024, 0.1737, 0.102], ["Mo", 0.5028, 0.8403, 0.0437], ["S", 0.1701, 0.5064, 0.9851], ["S", 0.1687, 0.5066, 0.1023], ["Mo", 0.5028, 0.3391, 0.0441], ["S", 0.1694, 0.0067, 0.9843], ["S", 0.1687, 0.0071, 0.1008], ["Mo", 0.6694, 0.6736, 0.0439], ["S", 0.3363, 0.3401, 0.9854], ["S", 0.3355, 0.3396, 0.1025], ["Mo", 0.8355, 0.0067, 0.0432], ["S", 0.5027, 0.6739, 0.9854], ["S", 0.5028, 0.6742, 0.1026], ["Mo", 0.67, 0.1733, 0.0434], ["S", 0.3366, 0.8393, 0.9847], ["S", 0.3358, 0.8403, 0.1021], ["Mo", 0.838, 0.5062, 0.0439], ["S", 0.5037, 0.174, 0.9849], ["S", 0.503, 0.1724, 0.1023], ["Mo", 0.0026, 0.8393, 0.043], ["S", 0.6712, 0.5063, 0.9864], ["S", 0.6705, 0.507, 0.1024], ["Mo", 0.0025, 0.3401, 0.0434], ["S", 0.6688, 0.0063, 0.9846], ["S", 0.6696, 0.0073, 0.1021], ["Al", 0.4205, 0.3709, 0.6922], ["O", 0.4963, 0.5626, 0.6999], ["Ta", 0.6928, 0.7671, 0.3741], ["Al", 0.7709, 0.0058, 0.4642], ["O", 0.5195, 0.4073, 0.4505], ["Al", 0.4667, 0.6442, 0.6471], ["O", 0.5911, 0.5408, 0.6178], ["Al", 0.9592, 0.9951, 0.3247], ["O", 0.1078, 0.2551, 0.5601], ["Al", 0.5459, 0.8748, 0.5548], ["Al", 0.201, 0.6331, 0.6822], ["O", 0.521, 0.294, 0.3313], ["O", 0.0042, 0.9645, 0.5108], ["O", 0.9402, 0.5177, 0.7847], ["O", 0.0079, 0.0403, 0.7973], ["Al", 0.4011, 0.5831, 0.3674], ["O", 0.1177, 0.0979, 0.3554], ["O", 0.3885, 0.7465, 0.6714], ["Al", 0.6834, 0.6871, 0.5788], ["Al", 0.9187, 0.7057, 0.3856], ["O", 0.4036, 0.426, 0.3633], ["O", 0.0266, 0.9951, 0.2636], ["O", 0.8185, 0.3352, 0.7077], ["Al", 0.101, 0.565, 0.3956], ["O", 0.9775, 0.2508, 0.7742], ["O", 0.3384, 0.5491, 0.4939], ["O", 0.9121, 0.4918, 0.6], ["O", 0.5074, 0.4942, 0.8905], ["Al", 0.8656, 0.6189, 0.8063], ["Al", 0.0039, 0.1748, 0.835], ["O", 0.5433, 0.7225, 0.3308], ["O", 0.1544, 0.6654, 0.4523], ["O", 0.5702, 0.7615, 0.5976], ["Al", 0.139, 0.8328, 0.6853], ["Ta", 0.2581, 0.4332, 0.5586], ["O", 0.1356, 0.712, 0.6372], ["Al", 0.2703, 0.0767, 0.6298], ["O", 0.2295, 0.2212, 0.476], ["O", 0.5525, 0.9954, 0.858], ["O", 0.184, 0.9514, 0.2039], ["O", 0.5843, 0.0995, 0.6814], ["O", 0.0664, 0.4539, 0.6834], ["Al", 0.6721, 0.5889, 0.7073], ["Al", 0.6283, 0.1399, 0.6185], ["O", 0.4461, 0.5578, 0.8053], ["O", 0.7991, 0.7319, 0.6744], ["O", 0.1777, 0.3107, 0.8456], ["O", 0.2467, 0.5819, 0.3677], ["Al", 0.6369, 0.2572, 0.7212], ["Al", 0.3177, 0.2557, 0.3379], ["O", 0.7761, 0.6011, 0.8629], ["O", 0.7848, 0.8675, 0.4383], ["Al", 0.0703, 0.6333, 0.5786], ["O", 0.4143, 0.412, 0.5446], ["O", 0.0321, 0.7694, 0.811], ["Al", 0.0717, 0.1463, 0.5043], ["O", 0.0835, 0.7598, 0.536], ["O", 0.444, 0.91, 0.7544], ["O", 0.783, 0.3123, 0.5018], ["O", 0.3419, 0.1504, 0.395], ["O", 0.2877, 0.3183, 0.7384], ["O", 0.2603, 0.9643, 0.4746], ["O", 0.7924, 0.2611, 0.3292], ["Al", 0.8658, 0.2649, 0.4569], ["O", 0.0757, 0.9425, 0.6317], ["O", 0.5675, 0.1902, 0.7798], ["O", 0.2624, 0.0216, 0.568], ["O", 0.459, 0.1263, 0.24], ["O", 0.885, 0.819, 0.346], ["O", 0.6975, 0.3664, 0.4123], ["O", 0.311, 0.9756, 0.6724], ["O", 0.8615, 0.1083, 0.8733], ["O", 0.6649, 0.8015, 0.8623], ["Al", 0.2034, 0.9979, 0.3685], ["Al", 0.4383, 0.9269, 0.6909], ["O", 0.591, 0.3914, 0.7071], ["O", 0.6481, 0.6711, 0.5117], ["O", 0.957, 0.5749, 0.3639], ["O", 0.3644, 0.26, 0.6382], ["Al", 0.1058, 0.7997, 0.4643], ["O", 0.1733, 0.523, 0.7735], ["Al", 0.0543, 0.8943, 0.5638], ["Al", 0.9072, 0.372, 0.6484], ["Al", 0.2302, 0.0659, 0.2544], ["O", 0.8615, 0.7752, 0.5654], ["Al", 0.5314, 0.3836, 0.5836], ["O", 0.3055, 0.5043, 0.6238], ["O", 0.1648, 0.725, 0.7298], ["Al", 0.1289, 0.6711, 0.7973], ["O", 0.913, 0.7159, 0.4552], ["Al", 0.7674, 0.365, 0.5638], ["O", 0.7287, 0.9844, 0.7808], ["O", 0.7318, 0.1074, 0.422], ["Al", 0.3342, 0.1533, 0.4608], ["O", 0.723, 0.6214, 0.7731], ["Al", 0.887, 0.0663, 0.7517], ["Ta", 0.6268, 0.6278, 0.8421], ["O", 0.4855, 0.1737, 0.4964], ["Ta", 0.4413, 0.0123, 0.8078], ["Ta", 0.2658, 0.4212, 0.7899], ["Al", 0.7044, 0.9798, 0.8456], ["Al", 0.7264, 0.0971, 0.3542], ["Al", 0.3827, 0.9989, 0.5274], ["O", 0.794, 0.983, 0.3414], ["O", 0.5474, 0.0231, 0.3312], ["Al", 0.5674, 0.4133, 0.3837], ["O", 0.5236, 0.6549, 0.4206], ["Al", 0.4766, 0.131, 0.3058], ["O", 0.9674, 0.3911, 0.4134], ["O", 0.9357, 0.1609, 0.4768], ["Al", 0.0972, 0.9444, 0.7891], ["Al", 0.9775, 0.402, 0.7486], ["Al", 0.9355, 0.903, 0.6783], ["O", 0.2743, 0.0254, 0.8068], ["O", 0.2818, 0.2339, 0.2742], ["O", 0.5103, 0.0018, 0.5818], ["O", 0.8075, 0.2355, 0.6055], ["O", 0.1052, 0.8352, 0.3952], ["O", 0.6938, 0.9516, 0.5205], ["O", 0.6057, 0.2806, 0.604], ["O", 0.0824, 0.5727, 0.8685], ["O", 0.3921, 0.8298, 0.5172], ["Al", 0.8346, 0.3924, 0.3716], ["Al", 0.4996, 0.5455, 0.4773], ["Al", 0.2682, 0.6625, 0.497], ["O", 0.7086, 0.5991, 0.3764], ["O", 0.2881, 0.0058, 0.3109], ["O", 0.166, 0.5599, 0.5502], ["O", 0.2868, 0.7903, 0.8317], ["Al", 0.8344, 0.7902, 0.4948], ["O", 0.0556, 0.8995, 0.7238], ["O", 0.6733, 0.4431, 0.5354], ["O", 0.9053, 0.0371, 0.6899], ["Al", 0.6348, 0.3437, 0.4776], ["H", 0.5108, 0.2127, 0.2217], ["H", 0.4886, 0.9232, 0.3266], ["H", 0.2602, 0.9424, 0.1906], ["H", 0.978, 0.9209, 0.2394], ["H", 0.1143, 0.6372, 0.8966], ["H", 0.551, 0.4632, 0.9151], ["H", 0.3465, 0.7538, 0.8416], ["H", 0.9934, 0.4933, 0.8781]]}, "structure_after_r2scan": {"lattice_angstrom": [[11.0, 0.0, 0.0], [-5.5, 9.526, 0.0], [0.0, 0.0, 26.498]], "sites_fractional": [["Mo", 0.1699, 0.6637, 0.0331], ["S", 0.8369, 0.3305, 0.9736], ["S", 0.8362, 0.3298, 0.0919], ["Mo", 0.3359, 0.9968, 0.0326], ["S", 0.0027, 0.6639, 0.9744], ["S", 0.0031, 0.6642, 0.0918], ["Mo", 0.1698, 0.1635, 0.0333], ["S", 0.8355, 0.8306, 0.9737], ["S", 0.8369, 0.8311, 0.0919], ["Mo", 0.3368, 0.4971, 0.0335], ["S", 0.0042, 0.1637, 0.9744], ["S", 0.0028, 0.1636, 0.092], ["Mo", 0.503, 0.8309, 0.0335], ["S", 0.1708, 0.4967, 0.9742], ["S", 0.1694, 0.4969, 0.092], ["Mo", 0.5023, 0.3296, 0.0336], ["S", 0.1696, 0.9976, 0.9735], ["S", 0.1691, 0.9962, 0.0912], ["Mo", 0.6696, 0.6643, 0.0332], ["S", 0.3356, 0.3297, 0.9747], ["S", 0.3359, 0.3298, 0.0926], ["Mo", 0.8363, 0.9972, 0.0329], ["S", 0.5026, 0.6649, 0.9748], ["S", 0.5033, 0.6641, 0.0925], ["Mo", 0.6697, 0.1637, 0.0326], ["S", 0.3368, 0.83, 0.974], ["S", 0.3356, 0.8307, 0.0921], ["Mo", 0.8366, 0.4964, 0.0332], ["S", 0.5027, 0.1642, 0.9739], ["S", 0.5026, 0.1624, 0.0919], ["Mo", 0.0028, 0.8309, 0.0326], ["S", 0.6696, 0.4965, 0.9751], ["S", 0.67, 0.497, 0.0922], ["Mo", 0.0031, 0.3302, 0.0329], ["S", 0.6692, 0.9962, 0.9742], ["S", 0.6702, 0.998, 0.092], ["Al", 0.4133, 0.3738, 0.6942], ["O", 0.4919, 0.5655, 0.6956], ["Ta", 0.6959, 0.7607, 0.3813], ["Al", 0.7793, 0.0013, 0.4716], ["O", 0.5273, 0.4053, 0.4567], ["Al", 0.447, 0.6548, 0.6519], ["O", 0.6354, 0.5367, 0.6258], ["Al", 0.9538, 0.9876, 0.3304], ["O", 0.1128, 0.2535, 0.5653], ["Al", 0.5498, 0.8682, 0.5583], ["Al", 0.1851, 0.6419, 0.6884], ["O", 0.524, 0.2915, 0.3358], ["O", 0.0097, 0.9631, 0.5148], ["O", 0.9295, 0.5288, 0.7816], ["O", 0.0008, 0.0516, 0.7982], ["Al", 0.4064, 0.5784, 0.3758], ["O", 0.1123, 0.0861, 0.3599], ["O", 0.3717, 0.7527, 0.6758], ["Al", 0.7072, 0.7004, 0.5933], ["Al", 0.9227, 0.7, 0.3889], ["O", 0.4122, 0.4239, 0.3706], ["O", 0.0197, 0.994, 0.2679], ["O", 0.8108, 0.3326, 0.7095], ["Al", 0.103, 0.5577, 0.3994], ["O", 0.9835, 0.2693, 0.7766], ["O", 0.3425, 0.545, 0.4985], ["O", 0.9139, 0.4836, 0.6018], ["O", 0.4977, 0.5023, 0.8816], ["Al", 0.8543, 0.6313, 0.7988], ["Al", 0.0015, 0.1851, 0.8382], ["O", 0.5455, 0.7171, 0.339], ["O", 0.1563, 0.6586, 0.4557], ["O", 0.5638, 0.7518, 0.6029], ["Al", 0.1271, 0.8445, 0.6861], ["Ta", 0.263, 0.4321, 0.5629], ["O", 0.1218, 0.7166, 0.6404], ["Al", 0.2735, 0.0861, 0.6309], ["O", 0.2427, 0.2232, 0.4851], ["O", 0.5438, 0.0025, 0.8601], ["O", 0.222, 0.0127, 0.2028], ["O", 0.5765, 0.0986, 0.6852], ["O", 0.0605, 0.4609, 0.6864], ["Al", 0.6686, 0.5944, 0.6948], ["Al", 0.6258, 0.1307, 0.6222], ["O", 0.4317, 0.5651, 0.7979], ["O", 0.7809, 0.7642, 0.6634], ["O", 0.1761, 0.3219, 0.8466], ["O", 0.252, 0.5761, 0.3742], ["Al", 0.6286, 0.259, 0.7234], ["Al", 0.3345, 0.2587, 0.3418], ["O", 0.7583, 0.6051, 0.8539], ["O", 0.7889, 0.8616, 0.4451], ["Al", 0.0695, 0.6303, 0.5813], ["O", 0.4325, 0.4273, 0.5517], ["O", 0.0193, 0.778, 0.8116], ["Al", 0.0796, 0.145, 0.5097], ["O", 0.0949, 0.7594, 0.5379], ["O", 0.4337, 0.9117, 0.759], ["O", 0.7876, 0.3035, 0.5048], ["O", 0.3417, 0.1483, 0.3991], ["O", 0.2726, 0.3247, 0.7366], ["O", 0.2642, 0.9611, 0.4775], ["O", 0.7852, 0.2477, 0.3344], ["Al", 0.871, 0.2579, 0.4601], ["O", 0.0782, 0.9571, 0.6329], ["O", 0.5571, 0.1924, 0.782], ["O", 0.2682, 0.0178, 0.5715], ["O", 0.518, 0.1283, 0.2457], ["O", 0.8849, 0.8117, 0.3501], ["O", 0.7007, 0.3597, 0.4162], ["O", 0.3024, 0.9848, 0.6771], ["O", 0.8533, 0.1178, 0.8732], ["O", 0.6547, 0.8099, 0.8552], ["Al", 0.2059, 0.9959, 0.371], ["Al", 0.4259, 0.9332, 0.6959], ["O", 0.5802, 0.3897, 0.7102], ["O", 0.658, 0.6724, 0.5224], ["O", 0.9596, 0.5676, 0.3672], ["O", 0.3659, 0.2679, 0.6391], ["Al", 0.112, 0.7959, 0.4664], ["O", 0.1657, 0.5397, 0.7737], ["Al", 0.0662, 0.8945, 0.5661], ["Al", 0.9044, 0.3652, 0.6509], ["Al", 0.2157, 0.0804, 0.2601], ["O", 0.878, 0.7691, 0.5694], ["Al", 0.547, 0.3879, 0.5873], ["O", 0.299, 0.5045, 0.6276], ["O", 0.1545, 0.742, 0.7329], ["Al", 0.1168, 0.6812, 0.7993], ["O", 0.9202, 0.7139, 0.4586], ["Al", 0.7695, 0.3538, 0.5663], ["O", 0.7269, 0.0094, 0.7796], ["O", 0.735, 0.0984, 0.4284], ["Al", 0.3397, 0.1504, 0.4649], ["O", 0.7222, 0.6397, 0.7618], ["Al", 0.8877, 0.0854, 0.7527], ["Ta", 0.6141, 0.6376, 0.8327], ["O", 0.491, 0.1665, 0.4992], ["Ta", 0.4288, 0.0175, 0.8107], ["Ta", 0.2484, 0.4257, 0.7882], ["Al", 0.6964, 0.9915, 0.8443], ["Al", 0.7192, 0.0851, 0.361], ["Al", 0.3869, 0.9929, 0.5302], ["O", 0.7897, 0.9736, 0.348], ["O", 0.5371, 0.0123, 0.3429], ["Al", 0.573, 0.4112, 0.3897], ["O", 0.5314, 0.6494, 0.4289], ["Al", 0.4874, 0.1299, 0.3091], ["O", 0.9698, 0.3829, 0.4161], ["O", 0.9447, 0.1586, 0.4808], ["Al", 0.0848, 0.9513, 0.7888], ["Al", 0.9694, 0.4115, 0.7498], ["Al", 0.9318, 0.9266, 0.6756], ["O", 0.2622, 0.0318, 0.8051], ["O", 0.2802, 0.2482, 0.2806], ["O", 0.508, 0.9904, 0.5862], ["O", 0.8053, 0.2263, 0.6093], ["O", 0.1119, 0.8301, 0.3968], ["O", 0.7055, 0.9539, 0.5288], ["O", 0.6039, 0.2697, 0.6053], ["O", 0.0601, 0.5723, 0.8665], ["O", 0.4004, 0.8268, 0.5183], ["Al", 0.8362, 0.385, 0.375], ["Al", 0.5102, 0.5426, 0.4875], ["Al", 0.272, 0.6584, 0.5004], ["O", 0.715, 0.5939, 0.3823], ["O", 0.294, 0.0226, 0.3113], ["O", 0.1703, 0.5594, 0.5541], ["O", 0.2703, 0.7998, 0.8362], ["Al", 0.8396, 0.7815, 0.5011], ["O", 0.031, 0.8994, 0.7238], ["O", 0.6813, 0.4371, 0.5379], ["O", 0.9127, 0.0659, 0.6905], ["Al", 0.6399, 0.3366, 0.4812], ["H", 0.5936, 0.2098, 0.2302], ["H", 0.48, 0.9133, 0.3354], ["H", 0.3104, 0.0187, 0.1957], ["H", 0.969, 0.927, 0.2417], ["H", 0.0771, 0.6372, 0.8943], ["H", 0.5459, 0.4695, 0.9034], ["H", 0.3252, 0.7627, 0.8508], ["H", 0.9711, 0.4884, 0.8733]]}, "definitions": "The barrier for holes is the channel's valence edge less the insulator's, and that for electrons is the insulator's conduction edge less the channel's. By our own rule, the glass's valence edge passes over one filled level for every 20 anions, which in oxides usually puts it 0.2 to 0.7 eV under the highest, and with nitrogen can put it further. Its conduction edge passes over up to as many empty levels that are spread over fewer than ten atoms.", "run_times": ["r²SCAN and HSE06 on the channel in our DFT code, 2 runs (3 to 12 atoms): 8 to 30 s each on 16 vCPUs (AMD EPYC, Intel Xeon).", "melt, quench and vibrations of the glass with PET-MAD, 6 runs (120 atoms): 1,662 to 2,682 s each on 4 vCPUs (AMD EPYC).", "r²SCAN relaxation of the glass in our DFT code, 6 runs (120 atoms): 97 to 299 s each on 16 vCPUs (AMD EPYC, Intel Xeon).", "levels of the glass in our DFT code, once with HSE06 and twice with dielectric-dependent PBE0, 6 runs (120 atoms): 149 to 371 s each on 16 vCPUs (AMD EPYC, Intel Xeon).", "melt and quench of the film with PET-MAD, 16 runs (142 atoms): 1,902 to 4,614 s each on 4 vCPUs (AMD EPYC).", "relaxation of the sheet on the film with PET-MAD and D3, 16 runs (178 atoms): 431 to 839 s each on 4 vCPUs (AMD EPYC).", "r²SCAN+rVV10 relaxation of the stack in our DFT code, 16 runs (178 atoms): 46 to 203 s each on 16 vCPUs (AMD EPYC, Intel Xeon)."]}